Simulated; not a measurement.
{"formula": "CaAl2P2", "space_group": "P6_3/mmc", "property": "lattice thermal conductivity", "of": {"temperature_K": 600}, "method": {"name": "the phonons' Boltzmann equation with three-phonon, four-phonon and isotope scattering, and wave-like tunnelling between branches, on forces from r²SCAN", "program": "The DFT code, phono3py 4.13 and FourPhonon 1.3, with our own scripts for the force constants", "known_error": "In our test of r²SCAN near 300 K on 44 crystals that are bonded in three dimensions, it lay typically 13% above single crystals' measured values and 50% above polycrystals', and one in ten was off by a factor of 2."}, "notes": ["The crystal is taken as perfectly ordered, and any mixing of its elements on one kind of site, as in a solid solution, would usually lower the conductivity, and greatly if their masses differ widely.", "The conductivity is a mean over directions, for the perfect lattice as it is at 0 K, whether or not that survives to this temperature.", "The force constants were fitted to the forces in 68 randomly displaced supercells, with Born charges found by perturbation theory with r²SCAN.", "The strongest bonds set the cubic forces' share, which says little of a loosely held atom.", "The carriers' medians are weighted by the heat that each mode carries, and that of the free path needn't be the product of the other two. These medians follow whichever modes still carry the heat, so more scattering can raise them.", "Branches are counted from the lowest at each wavevector.", "The phonons' mesh has 867 wavevectors, and a listed mode's share of the heat is that of all its equivalent wavevectors together. The modes nearest Γ also stand for the longer waves that the mesh misses, so their shares, and those of the lowest frequencies, depend on the mesh.", "Tunnelling between branches is in the conductivity, and is left out of the shares of the heat and of the medians.", "Wavevectors q are in the reciprocal axes of the conventional cell."], "values": {"conductivity_W_per_m_K": 7.5, "conductivity_by_axis_W_per_m_K": {"a": 8.5, "b": 8.5, "c": 5.7}, "isotopically_pure_conductivity_W_per_m_K": 7.6, "conductivity_in_100_nm_grains_W_per_m_K": 5.8, "conductivity_by_axis_within_one_100_nm_grain_W_per_m_K": {"a": 6.5, "b": 6.5, "c": 4.2}, "frequency_below_which_heat_is_carried_in_100_nm_grains_cm-1": {"50%": 132, "90%": 224}, "percent_of_heat_by_the_lowest_three_branches_in_100_nm_grains": 35, "lattice_thermal_diffusivity_mm2_per_s": 4.0, "isochoric_heat_capacity_MJ_per_m3_K": 1.87, "heat_carriers": {"median_free_path_nm": 17, "median_speed_km_per_s": 3.7, "median_lifetime_ps": 5.0, "percent_of_heat_capacity_that_carries_half_the_heat": 2.9}, "frequency_below_which_heat_is_carried_cm-1": {"50%": 116, "90%": 209}, "percent_of_heat_by_frequency_cm-1": {"0 to 50": 17, "50 to 100": 24, "100 to 150": 28, "150 to 200": 17, "200 to 250": 6, "250 to 300": 3, "over 300": 4}, "percent_of_heat_by_branch": {"1": 12, "2": 17, "3": 15, "4": 9, "5": 10, "6": 5, "7 to 30": 32}, "modes_that_carry_the_most_heat": [{"branch": 2, "at": "q = (1/17, 0, 1/3)", "equivalent_wavevectors": 12, "frequency_cm-1": 42, "speed_km_per_s": 4.5, "lifetime_ps": 33, "percent_of_heat": 4.2}, {"branch": 3, "at": "q = (1/17, 0, 0)", "equivalent_wavevectors": 6, "frequency_cm-1": 46, "speed_km_per_s": 7.7, "lifetime_ps": 20, "percent_of_heat": 3.6}, {"branch": 2, "at": "q = (1/17, 0, 0)", "equivalent_wavevectors": 6, "frequency_cm-1": 28, "speed_km_per_s": 4.6, "lifetime_ps": 50, "percent_of_heat": 3.2}, {"branch": 1, "at": "q = (1/17, 0, 1/3)", "equivalent_wavevectors": 12, "frequency_cm-1": 40, "speed_km_per_s": 4.4, "lifetime_ps": 17, "percent_of_heat": 1.9}, {"branch": 5, "at": "q = (1/17, 0, 1/3)", "equivalent_wavevectors": 12, "frequency_cm-1": 66, "speed_km_per_s": 5.6, "lifetime_ps": 8.6, "percent_of_heat": 1.7}, {"branch": 5, "at": "q = (1/17, 1/17, 1/3)", "equivalent_wavevectors": 12, "frequency_cm-1": 90, "speed_km_per_s": 6.9, "lifetime_ps": 7.2, "percent_of_heat": 1.6}, {"branch": 5, "at": "q = (2/17, 0, 1/3)", "equivalent_wavevectors": 12, "frequency_cm-1": 101, "speed_km_per_s": 7.1, "lifetime_ps": 7.0, "percent_of_heat": 1.6}, {"branch": 1, "at": "q = (1/17, 0, 0)", "equivalent_wavevectors": 6, "frequency_cm-1": 25, "speed_km_per_s": 4.2, "lifetime_ps": 28, "percent_of_heat": 1.5}], "heat_capacity_weighted_anharmonic_linewidth_percent_of_frequency": 1.6, "cubic_forces_at_classical_thermal_displacements_percent_of_harmonic": 24, "four_phonon_percent_of_heat_carrying_phonons_scattering": 12, "tunnelling_percent_of_conductivity": 4}, "structure": {"cell": {"a": 3.833, "c": 16.77}, "sites": [["Ca", "2a", 0, 0, 0], ["Al", "4f", "1/3", "2/3", 0.1729], ["P", "4f", "1/3", "2/3", 0.6132]], "relaxed_in": "r²SCAN", "starting_structure": "a calculated one, made by putting other elements into a structure from the Materials Project or the Crystallography Open Database and relaxing it with the learned potential PET-OMat"}, "ground_state": {"method": "r²SCAN", "program": "dft", "energy_above_hull_meV_per_atom": 25, "magnetic_order": "none"}, "notes_on_the_results": {"notes": ["The conductivity would be 15% higher without four-phonon scattering, and 1% lower in the relaxation-time approximation.", "Our own correction for the longest sound waves, which phono3py's mesh samples poorly, gives 8% of the conductivity.", "The grains' walls are taken to scatter every phonon. The conductivity in grains includes 0.32 W/(m K) of tunnelling, which was calculated again with the walls' scattering added to the modes' widths. The values by axis within one grain include tunnelling.", "Tunnelling isn't calculated again for the mean values without four-phonon scattering and with one isotope of each element, but is held at 0.32 W/(m K).", "By the fitted force constants, the lowest optical mode at Γ is 69 cm⁻¹, moving the atoms mostly perpendicular to c, with 36% of its kinetic energy on Ca, 36% on P and 28% on Al; and the lowest mode of the waves that double the cell, at A, is 42 cm⁻¹, moving the atoms mostly perpendicular to c, with 39% of its kinetic energy on P, 34% on Al and 27% on Ca. A mode can be low because its atoms are heavy, so these shares needn't show which atom is held most loosely.", "A separate calculation of its harmonic spectrum, by frozen waves, found no imaginary mode at its own wavevectors.", "The remaining notes are on the crystal's structure and ground state.", "At its size, the gap in r²SCAN is typically 20 to 40% too narrow, by our tests, and can be under half the real one."]}, "run_times": {"this_property": ["Drawing of randomly displaced supercells: 1 s on 4 vCPUs (AMD EPYC).", "r²SCAN single point, 58 runs: from 5 s (50 atoms, 5 k-points) to 19 s (50 atoms, 24 k-points) on 16 vCPUs (AMD EPYC), summing to 7.8 min.", "r²SCAN single point, 14 runs (30 atoms): from 13 s (9 k-points) to 17 s (10 k-points) on 4 vCPUs (AMD EPYC), summing to 3.4 min.", "r²SCAN DFPT permittivity and Born charges with their ground state (10 atoms, 98 k-points, 300-point k-mesh for the density and further k-points of its own for the field's response): 19 s on 16 vCPUs (AMD EPYC).", "phono3py and FourPhonon, phonon Boltzmann transport with three-phonon scattering and randomly sampled four-phonon processes, after a fit of force constants to given forces (10 atoms, 867 three-phonon q-points): 3.1 min on 16 vCPUs (AMD EPYC).", "Together these used 3.2 vCPU-hours."]}}